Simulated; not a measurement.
{"formula": "W7Mo", "space_group": "Im-3m", "property": "surface energy and work function", "of": {"face": "(1 0 0)", "terminations": ["W3Mo, with 4 W at 1.58 Å beneath it as cut", "4 W, with W3Mo at 1.58 Å beneath it as cut"]}, "method": {"name": "r²SCAN on a slab", "program": "dft", "known_error": "In our r²SCAN tests, work functions were 0.2 eV too low on average and up to 0.7 (37 faces of 16 crystals), and five elements' mean surface energies within 21% of measurement; compounds' are untested."}, "notes": ["The surface stress is rough: in our test on one face of a metal, it went from 0.8 to 1.9 N/m with the mesh and the thickness.", "The cut breaks 44.8 W–W (2.74 to 3.17 Å) and 14.9 W–Mo (2.74 to 3.17 Å) bonds per nm², for the two new faces together.", "The slab's two sides differ, so its energy and stress are their means, and any pair of numbers is in the order of the terminations.", "The slab is bare and stoichiometric. A learned potential (PET-OMat) chose its cut and starting positions, from which r²SCAN relaxed it, with its middle held. A reconstruction may have been missed, and no other thickness was tried.", "The values leave out spin–orbit coupling."], "values": {"mean_surface_energy_J_per_m2": 4.29, "work_function_eV": [4.02, 4.14], "mean_tensile_surface_stress_averaged_over_directions_N_per_m": 3.1, "outer_atoms_move_out_from_slab_middle_A": [{"W": -0.15, "Mo": -0.14}, {"W": -0.13}]}, "structure": {"cell": {"a": 6.336}, "sites": [["W", "6b", 0, 0.5, 0.5], ["W", "8c", 0.25, 0.25, 0.25], ["Mo", "2a", 0, 0, 0]], "relaxed_in": "r²SCAN", "starting_structure": "an ordered model of a disordered alloy, made by putting other elements into a structure from the Materials Project or the Crystallography Open Database and relaxing it with the learned potential PET-OMat", "slab": {"atoms": 32, "thickness_A": 12.7, "surface_cell": {"a": 6.34, "b": 6.34, "gamma": 90.0}}}, "ground_state": {"method": "r²SCAN", "program": "dft", "energy_above_hull_meV_per_atom": 8, "magnetic_order": "none"}, "notes_on_the_results": {"notes": ["Another cut of this face gives 4.18 J/m².", "The remaining notes are on the crystal's structure and ground state.", "The crystal lies 8 meV per atom above another structure of this formula, one from Alexandria in space group R-3m."]}, "run_times": {"this_property": ["The learned potential PET-OMat, first guess at the structure, which DFT may not use (8 atoms): 7 s on 4 vCPUs (Intel Xeon).", "The learned potential PET-OMat, screening and relaxations of candidate slabs, 3 runs (at most 112 atoms): from 27 s (1 face) to 52 s (7 faces) on 16 vCPUs, summing to 1.9 min.", "r²SCAN relaxation in a fixed cell, 3 runs (cell with vacuum): from 27 s (24 atoms, 49 k-points, 5 steps) to 84 s (32 atoms, 36 k-points, 5 steps) on 16 vCPUs, summing to 2.5 min.", "r²SCAN relaxation in a fixed cell (32 atoms, 35 k-points, cell with vacuum, 5 steps): 5 s on one H100 GPU.", "r²SCAN single point, 3 runs: from 36 s (8 atoms, 1,500 k-points) to 3.8 min (24 atoms, 100 k-points, cell with vacuum) on 4 vCPUs, summing to 5.1 min.", "r²SCAN single point, 3 runs (32 atoms, cell with vacuum): from 29 s to 68 s (both of those: 81 k-points) on 16 vCPUs (AMD EPYC), summing to 2.5 min.", "r²SCAN single point (8 atoms, 1,820 k-points): 4 s on one H100 GPU.", "Together these used 2.2 vCPU-hours and 9 s of an H100.", "These runs were for 4 cuts of its faces together."]}}